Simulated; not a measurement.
{"material": "amorphous SiO₂/largely crystalline HfO₂ with an oxide layer of 75% Th and 25% Sr", "family": "dipole layers between amorphous silica and largely crystalline hafnia", "design": {"dopant": "Sr", "codopant": "Th", "share": 75}, "added_cations_1e14_per_cm2": {"Sr": 1.81, "Th": 5.44}, "method": "Learned potentials made this structure. NEP89 quenched the two films, and PET-MAD relaxed them, and then, with every mass set to 25 u, melted the middle of the stack at 5000 K, held it at 3200 K for 4.5 ps, cooled it to 1400 K in 9 ps and then to 100 K, and relaxed it. r²SCAN at 500 eV (PAW, Γ point, dipole correction) then relaxed it for up to 12 steps, towards 0.12 eV/Å. Atoms tagged 0 stayed where the potentials put them, and those tagged 2 moved as one body. The undoped stacks' and crystalline oxides' values were calculated beforehand in the DFT code, with the same PAW files. A threshold shift is the vacuum step of a blank, which is the same stack with a layer of HfO₂, less this stack's.", "check_against_measurements": "This method missed its check: for six elements, differences between mean shifts were 0.32 V off, where 0.25 was allowed and predicting no change gives 0.44. That supports a large change's direction, and not its size. The other quantities are unchecked. Measured with Sr alone, in other stacks: the most negative of five caps of unknown dose (Kirsch et al., Applied Physics Letters, 2008), whose shifts were 0.25 to 0.6 V in size (Sivasubramani et al., VLSI Symposium 2007). No measured shift was compared for Th.", "limits": "There is no silicon channel, gate metal or fixed charge, and the layer was put at the interface by hand. The potentials have no explicit long-range electrostatics. PET-MAD's energies favour large dipoles more than r²SCAN's do, so it probably exaggerates differences between layers. The slab's free faces can set its gap. The melt's height is fixed by an assumed volume for each oxide, which the added thickness mostly repeats.", "note": "This is one small glass. Its step scatters from glass to glass by 0.6 to 1.2 V, depending on the layer, so only the mean of many is a prediction. A state's shares are as the DFT code divides it among the atoms, and another division would give other shares.", "zero_of_the_shifts": "The blank only adds HfO₂ to HfO₂, which should shift nothing, yet its vacuum step lies 0.26 ± 0.05 V from that of the stack with no layer, for an unknown cause. So the zero of these shifts is unsure by about that much, and those from the blank were mostly more negative than the measured ones.", "threshold_shift_of_all_cells_V": {"mean": -0.555, "standard_error": 0.072, "cells": 128, "mean_from_the_stack_with_no_layer": -0.291}, "r2SCAN": {"vacuum_step_hafnia_less_silica_eV": -0.372, "slab_gap_eV": 4.378, "highest_filled_state_shares": {"Si": 0.02, "O": 0.95, "Hf": 0.01, "Th": 0.02, "Sr": 0.0}, "lowest_empty_state_shares": {"Si": 0.0, "O": 0.46, "Hf": 0.53, "Th": 0.01, "Sr": 0.0}, "threshold_shift_V": -1.168, "largest_force_left_eV_per_angstrom": 0.091, "dopants": {"Sr": {"effective_coordination_number": 6.25, "oxygen_bond_angstrom": 2.637, "share_of_its_oxygens_on_Si": 0.86, "share_of_its_oxygens_on_Hf": 0.36}, "Th": {"effective_coordination_number": 5.48, "oxygen_bond_angstrom": 2.329, "share_of_its_oxygens_on_Si": 0.54, "share_of_its_oxygens_on_Hf": 0.43}}, "Si_O_Si_bridges": 37, "oxygens_on_one_Si": 22, "O_O_bonds": 0}, "structure_from_the_learned_potentials": {"cell_angstrom": [10.5, 10.5, 30.0], "elements": "Si O Si O O O O Si Si Si O Si Si O O O O O Si O O O Si Si O O Si O O Si Si O Si O O O O O Si O O Si O O O O O Si Si O O O O Si Si O O O O O O Si Si O O O O Si O Si O O O Hf Hf O Hf Hf O Hf Hf O O O O O O O O O Hf Hf Hf O O O O O O O Hf Hf Hf Hf O O O O Hf O O O Hf O O Hf O O O O O Hf O O O O O Hf O O O O Hf O Hf Hf Hf Hf O O O O O Hf O Th O O Th O O Th Sr Th O Sr O O O O O O O Th Th O", "tags": "1111100100001101100111010101011000010011100001010010110000011100101110112221112112112111112221111212111212121111121222121121221211121111121112211111111111111111111111", "positions_angstrom": [[6.506, 5.763, 9.755], [6.926, 4.97, 16.7], [2.011, 4.027, 10.724], [0.162, 9.97, 12.221], [7.234, 1.085, 9.642], [4.228, 0.771, 6.068], [3.615, 0.023, 8.422], [0.775, 6.629, 10.044], [8.544, 1.323, 6.184], [1.654, 8.799, 6.688], [7.317, 7.693, 6.165], [6.32, 3.353, 6.22], [10.217, 0.151, 16.548], [0.05, 1.955, 11.786], [10.498, 6.438, 8.609], [6.591, 4.077, 9.825], [0.884, 5.263, 11.029], [3.289, 8.769, 6.519], [4.272, 9.977, 7.038], [6.934, 6.271, 11.214], [6.453, 9.398, 11.301], [1.945, 8.279, 18.036], [1.027, 1.058, 5.899], [6.302, 2.474, 9.314], [3.034, 5.487, 8.085], [9.963, 9.012, 16.534], [7.544, 6.204, 6.808], [2.338, 7.135, 9.88], [8.376, 9.32, 8.048], [6.197, 0.864, 14.364], [0.278, 0.593, 11.047], [3.107, 3.1, 7.194], [0.102, 6.146, 7.029], [7.594, 2.522, 5.635], [7.888, 10.376, 5.768], [2.472, 2.935, 11.784], [9.104, 5.886, 6.501], [1.35, 9.315, 8.23], [2.93, 8.883, 13.359], [9.724, 0.035, 9.96], [7.594, 4.7, 14.246], [2.081, 4.222, 7.729], [1.308, 1.248, 7.505], [0.946, 4.78, 6.722], [2.177, 1.953, 5.121], [4.332, 8.447, 12.619], [8.712, 1.345, 7.828], [0.112, 8.375, 12.319], [7.343, 9.203, 6.768], [6.665, 4.953, 6.227], [1.585, 7.918, 12.917], [1.139, 9.95, 5.641], [10.457, 7.755, 10.82], [3.509, 6.067, 9.512], [8.544, 0.18, 8.952], [5.803, 9.532, 7.16], [6.145, 2.661, 7.698], [0.892, 7.412, 6.38], [7.179, 6.339, 8.386], [2.351, 2.62, 15.694], [1.568, 3.644, 9.182], [4.919, 0.204, 16.814], [2.012, 0.276, 8.616], [4.918, 3.121, 5.383], [3.439, 4.879, 10.624], [10.025, 1.533, 5.539], [1.726, 0.558, 10.175], [6.463, 5.366, 15.17], [5.003, 2.106, 10.2], [3.613, 2.255, 5.894], [5.031, 6.489, 9.515], [2.922, 8.708, 14.94], [2.05, 9.663, 23.03], [9.056, 7.991, 24.16], [0.316, 5.555, 22.552], [0.188, 6.19, 20.651], [9.031, 2.625, 21.965], [0.185, 0.304, 19.8], [9.065, 4.565, 23.058], [3.179, 4.573, 15.733], [5.655, 7.981, 20.361], [7.306, 6.746, 24.288], [6.794, 9.832, 14.236], [7.365, 1.186, 21.773], [5.554, 1.599, 23.735], [3.632, 6.213, 20.488], [7.468, 6.272, 20.624], [1.276, 6.006, 18.546], [5.697, 4.445, 19.356], [5.377, 1.796, 20.059], [3.797, 0.264, 23.567], [7.298, 0.263, 23.579], [5.553, 8.0, 24.154], [0.47, 8.857, 20.527], [3.828, 3.657, 21.519], [2.18, 3.645, 19.477], [6.413, 0.509, 17.326], [3.808, 9.186, 24.87], [3.509, 8.838, 20.402], [9.056, 1.595, 23.75], [1.953, 7.505, 20.159], [3.274, 7.82, 16.662], [2.11, 2.238, 17.768], [3.816, 5.558, 22.55], [9.318, 1.83, 19.99], [2.055, 1.599, 23.732], [9.052, 9.724, 19.198], [2.045, 7.092, 22.354], [0.151, 7.19, 17.226], [3.69, 1.123, 21.771], [2.054, 1.218, 19.78], [7.358, 8.868, 20.888], [2.088, 2.638, 21.897], [5.566, 4.572, 23.047], [0.289, 3.671, 21.337], [0.295, 0.261, 23.578], [5.546, 7.092, 22.348], [3.806, 6.744, 24.291], [10.208, 3.544, 14.389], [0.302, 9.181, 24.879], [2.799, 10.438, 12.84], [3.924, 0.324, 19.883], [7.295, 9.184, 24.879], [4.954, 4.746, 14.792], [2.065, 4.569, 23.049], [0.306, 6.74, 24.297], [7.343, 3.65, 21.512], [7.321, 5.556, 22.55], [3.927, 6.002, 17.261], [8.806, 4.255, 18.654], [9.048, 7.061, 18.493], [5.555, 9.664, 23.018], [7.225, 5.486, 18.711], [0.324, 0.656, 15.142], [0.228, 4.421, 19.264], [9.021, 7.902, 20.389], [5.6, 2.681, 21.933], [2.052, 7.995, 24.159], [2.185, 4.518, 13.943], [9.74, 5.95, 15.966], [0.384, 1.113, 21.764], [9.059, 7.088, 22.352], [9.05, 9.659, 23.033], [3.847, 4.801, 18.96], [5.568, 9.772, 19.452], [6.838, 7.962, 12.857], [4.836, 0.817, 15.314], [0.453, 3.345, 17.528], [8.679, 3.241, 16.012], [9.445, 7.683, 13.195], [8.944, 1.092, 16.922], [0.305, 5.685, 14.068], [7.301, 8.62, 16.687], [7.337, 0.728, 19.389], [1.819, 6.358, 15.805], [5.098, 3.754, 12.319], [5.541, 1.35, 12.908], [6.162, 7.25, 18.598], [4.814, 9.075, 16.814], [3.724, 0.733, 17.806], [3.709, 3.5, 17.432], [6.4, 6.987, 14.933], [0.784, 0.496, 17.776], [4.677, 0.09, 11.302], [1.392, 2.013, 13.74], [7.238, 1.977, 14.863]]}, "structure_after_r2SCAN": {"cell_angstrom": [10.5, 10.5, 30.0], "elements": "Si O Si O O O O Si Si Si O Si Si O O O O O Si O O O Si Si O O Si O O Si Si O Si O O O O O Si O O Si O O O O O Si Si O O O O Si Si O O O O O O Si Si O O O O Si O Si O O O Hf Hf O Hf Hf O Hf Hf O O O O O O O O O Hf Hf Hf O O O O O O O Hf Hf Hf Hf O O O O Hf O O O Hf O O Hf O O O O O Hf O O O O O Hf O O O O Hf O Hf Hf Hf Hf O O O O O Hf O Th O O Th O O Th Sr Th O Sr O O O O O O O Th Th O", "tags": "1111100100001101100111010101011000010011100001010010110000011100101110112221112112112111112221111212111212121111121222121121221211121111121112211111111111111111111111", "positions_angstrom": [[6.497, 5.754, 9.742], [6.956, 4.949, 16.526], [2.013, 4.035, 10.717], [0.095, 10.058, 12.201], [7.276, 1.104, 9.656], [4.228, 0.771, 6.068], [3.615, 0.023, 8.422], [0.787, 6.655, 10.033], [8.544, 1.323, 6.184], [1.654, 8.799, 6.688], [7.317, 7.693, 6.165], [6.32, 3.353, 6.22], [10.063, 0.205, 16.539], [-0.073, 2.026, 11.659], [10.498, 6.438, 8.609], [6.638, 4.065, 9.807], [0.883, 5.291, 11.012], [3.289, 8.769, 6.519], [4.272, 9.977, 7.038], [6.896, 6.232, 11.216], [6.241, 9.384, 11.217], [1.886, 8.262, 17.988], [1.027, 1.058, 5.899], [6.319, 2.463, 9.307], [3.034, 5.487, 8.085], [9.855, 9.076, 16.429], [7.544, 6.204, 6.808], [2.352, 7.147, 9.866], [8.376, 9.32, 8.048], [6.207, 0.862, 14.322], [0.24, 0.647, 10.996], [3.107, 3.1, 7.194], [0.102, 6.146, 7.029], [7.594, 2.522, 5.635], [7.888, 10.376, 5.768], [2.381, 2.884, 11.73], [9.104, 5.886, 6.501], [1.35, 9.315, 8.23], [2.808, 9.029, 13.433], [9.758, -0.007, 9.903], [7.408, 4.78, 13.942], [2.081, 4.222, 7.729], [1.308, 1.248, 7.505], [0.946, 4.78, 6.722], [2.177, 1.953, 5.121], [4.236, 8.581, 12.78], [8.712, 1.345, 7.828], [0.058, 8.459, 12.277], [7.343, 9.203, 6.768], [6.665, 4.953, 6.227], [1.526, 8.031, 12.897], [1.139, 9.95, 5.641], [10.474, 7.801, 10.789], [3.509, 6.05, 9.516], [8.544, 0.18, 8.952], [5.803, 9.532, 7.16], [6.145, 2.661, 7.698], [0.892, 7.412, 6.38], [7.179, 6.339, 8.386], [2.318, 2.586, 15.579], [1.556, 3.654, 9.173], [4.847, 0.111, 16.686], [2.012, 0.276, 8.616], [4.918, 3.121, 5.383], [3.436, 4.871, 10.627], [10.025, 1.533, 5.539], [1.72, 0.571, 10.17], [6.417, 5.389, 15.04], [5.014, 2.112, 10.172], [3.613, 2.255, 5.894], [5.029, 6.476, 9.486], [2.636, 8.936, 15.015], [2.02, 9.542, 22.905], [9.026, 7.871, 24.035], [0.287, 5.434, 22.426], [0.172, 6.081, 20.529], [8.999, 2.518, 21.854], [0.165, 0.236, 19.703], [9.035, 4.445, 22.932], [3.131, 4.557, 15.62], [5.531, 7.905, 20.253], [7.277, 6.626, 24.163], [6.841, 9.854, 14.2], [7.328, 1.077, 21.649], [5.524, 1.478, 23.609], [3.615, 6.134, 20.348], [7.494, 6.125, 20.493], [1.095, 5.984, 18.36], [5.728, 4.324, 19.177], [5.331, 1.711, 19.924], [3.767, 0.143, 23.442], [7.268, 0.142, 23.453], [5.523, 7.879, 24.028], [0.436, 8.769, 20.437], [3.794, 3.552, 21.37], [2.152, 3.637, 19.277], [6.337, 0.403, 17.204], [3.778, 9.065, 24.745], [3.453, 8.769, 20.318], [9.027, 1.475, 23.625], [1.894, 7.425, 20.047], [3.141, 7.8, 16.572], [2.097, 2.204, 17.636], [3.787, 5.437, 22.425], [9.304, 1.76, 19.888], [2.026, 1.479, 23.607], [9.016, 9.667, 19.15], [2.015, 6.972, 22.228], [0.022, 7.221, 17.12], [3.678, 1.015, 21.657], [2.027, 1.212, 19.701], [7.274, 8.73, 20.784], [2.06, 2.514, 21.771], [5.537, 4.451, 22.922], [0.268, 3.566, 21.205], [0.266, 0.141, 23.452], [5.517, 6.971, 22.222], [3.776, 6.624, 24.166], [10.098, 3.643, 14.29], [0.272, 9.061, 24.753], [2.672, 10.566, 12.861], [3.884, 0.248, 19.756], [7.266, 9.064, 24.754], [4.895, 4.772, 14.709], [2.036, 4.449, 22.924], [0.277, 6.62, 24.172], [7.307, 3.533, 21.394], [7.292, 5.435, 22.425], [3.808, 5.956, 17.164], [8.787, 4.191, 18.458], [8.916, 7.064, 18.36], [5.525, 9.544, 22.893], [7.21, 5.442, 18.575], [-0.066, 0.969, 15.162], [0.193, 4.356, 19.131], [8.95, 7.832, 20.305], [5.565, 2.56, 21.815], [2.022, 7.874, 24.034], [2.078, 4.502, 13.868], [9.642, 6.037, 15.827], [0.357, 1.004, 21.656], [9.029, 6.968, 22.227], [9.02, 9.538, 22.908], [3.883, 4.724, 18.815], [5.522, 9.694, 19.325], [6.752, 8.025, 12.805], [4.805, 0.765, 15.202], [0.415, 3.284, 17.368], [8.742, 3.155, 16.005], [9.361, 7.775, 13.106], [8.803, 1.082, 17.111], [0.251, 5.749, 13.956], [7.213, 8.538, 16.631], [7.305, 0.671, 19.245], [1.764, 6.412, 15.652], [5.743, 3.795, 12.391], [5.609, 1.357, 12.858], [6.029, 7.13, 18.512], [4.742, 8.984, 16.658], [3.657, 0.651, 17.68], [3.719, 3.441, 17.284], [6.328, 7.014, 14.871], [0.741, 0.47, 17.677], [4.531, 0.18, 11.329], [1.262, 2.112, 13.658], [7.211, 2.007, 14.839]]}, "run_times": ["melt and quench of 2 cells with the learned potential PET-MAD, 64 runs (166 atoms): 2,112 to 5,669 s each on 4 vCPUs (AMD EPYC, Intel Xeon).", "r²SCAN relaxation, 128 runs (166 atoms): 172 to 1,540 s each on 16 vCPUs (AMD EPYC, Intel Xeon).", "HSE06 single point, 4 runs (166 atoms): 456 to 964 s each on 16 vCPUs (AMD EPYC, Intel Xeon)."]}